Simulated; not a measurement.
{"formula": "AgCu2MnS4", "space_group": "I-42m", "property": "band gap", "method": {"name": "HSE06, without phonons or spin–orbit coupling", "program": "dft", "known_error": "In our tests HSE06 and r²SCAN disagreed on which magnets are half-metals, as on Co₂MnSi and Co₂FeSi, and we have no test of one spin's gap against measurement."}, "notes": ["HSE06 exaggerates a metal's splitting of the spins, and can make a half-metal of one that really has no such gap, or no moments.", "The calculation keeps the crystal's symmetry, so it could miss a gap that needs orbitals or charges to order, or atoms to pair.", "The remaining notes are on the crystal's structure and ground state.", "Without a U, r²SCAN can turn an insulating sulfide or selenide with moments into a metal, as r²SCAN did GaV₄S₈ in our tests, though most such metals had no gap in HSE06 either.", "r²SCAN can give a metal moments that are too large, or that the real one lacks, and can choose the wrong order."], "structure": {"cell": {"a": 5.406, "c": 10.382}, "sites": [["Ag", "2a", 0, 0, 0], ["Cu", "4d", 0, 0.5, 0.25], ["Mn", "2b", 0, 0, 0.5], ["S", "8i", 0.2276, 0.2276, 0.3658]], "relaxed_in": "r²SCAN", "starting_structure": "a calculated one from the Alexandria database"}, "values": {"band_gap_eV": 0.0, "gap_of_one_spin_eV": 3.3}, "ground_state": {"method": "r²SCAN", "program": "dft", "energy_above_hull_meV_per_atom": 66, "band_gap_eV": 0.0, "magnetic_order": "ferrimagnetic"}, "notes_on_the_results": {"notes": ["It is a half-metal in HSE06: the minority spin has a gap of 3.30 eV, with the Fermi level about 0.4 eV above the gap's lower edge.", "In r²SCAN it isn't a half-metal."]}, "run_times": {"this_property": ["HSE06 single point with band energies, 2 runs (8 atoms, 5×5×5 k-mesh, bands at 13 k-points, spin-polarised): 6.2 to 7.7 min each on 16 vCPUs (AMD EPYC).", "PBEsol+U single point, 2 runs (8 atoms, 16 k-points, spin-polarised): 5 to 7 s each on 4 vCPUs (AMD EPYC).", "PBEsol+U search for the lowest filling of the orbitals (8 atoms, 16 k-points, spin-polarised, light settings): 6 s on 4 vCPUs (AMD EPYC).", "Together these used 3.7 vCPU-hours."]}}